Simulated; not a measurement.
{"formula": "ZnInGaSe2S2", "space_group": "P1", "property": "infrared spectrum", "method": {"name": "r²SCAN, from the harmonic vibrations at Γ and the Born charges", "program": "dft", "known_error": "In our tests of r²SCAN on 200 measured infrared and Raman lines of 41 crystals, half of the frequencies were within 1.6% and nine in ten within 7%, soft ones worst, but no intensity was compared with a measurement."}, "notes": ["By symmetry, the optical modes are 18A, seen in both Raman and infrared spectra.", "The remaining notes are on the crystal's structure and ground state.", "The gap in r²SCAN is typically 20 to 30% too narrow, by our tests."], "caution": "Some of these results are doubtful; see the notes after them.", "values": {"infrared_active_lines": 18, "strongest_line_cm-1": 297, "its_intensity_km_per_mol": 328, "total_intensity_km_per_mol": 1795, "highest_polar_longitudinal_frequency_cm-1": 363, "lines": [{"frequency_cm-1": 81, "symmetry": "A", "relative_intensity": 4, "raman_active": true, "kinetic_energy": "Se 40%, In 27%, Zn 15%"}, {"frequency_cm-1": 196, "symmetry": "A", "relative_intensity": 31, "raman_active": true, "kinetic_energy": "Se 63%, Zn 20%"}, {"frequency_cm-1": 202, "symmetry": "A", "relative_intensity": 26, "raman_active": true, "kinetic_energy": "Se 44%, Zn 40%"}, {"frequency_cm-1": 217, "symmetry": "A", "relative_intensity": 58, "raman_active": true, "kinetic_energy": "Se 64%, In 29%"}, {"frequency_cm-1": 234, "symmetry": "A", "relative_intensity": 55, "raman_active": true, "kinetic_energy": "Ga 52%, Se 44%"}, {"frequency_cm-1": 243, "symmetry": "A", "relative_intensity": 26, "raman_active": true, "kinetic_energy": "S 45%, Zn 22%, Ga 16%"}, {"frequency_cm-1": 297, "symmetry": "A", "relative_intensity": 100, "raman_active": true, "kinetic_energy": "S 87%"}, {"frequency_cm-1": 315, "symmetry": "A", "relative_intensity": 86, "raman_active": true, "kinetic_energy": "S 82%"}, {"frequency_cm-1": 333, "symmetry": "A", "relative_intensity": 91, "raman_active": true, "kinetic_energy": "S 76%, Ga 22%", "motion": "stretches Ga–S"}, {"frequency_cm-1": 338, "symmetry": "A", "relative_intensity": 13, "raman_active": true, "kinetic_energy": "S 88%", "motion": "stretches Ga–S"}], "all_absorbing_lines_cm-1": [81, 83, 85, 104, 106, 144, 166, 196, 202, 212, 217, 234, 243, 246, 297, 315, 333, 338], "their_relative_intensities": [4, 6, 2, 0, 0, 22, 1, 31, 26, 3, 58, 55, 26, 21, 100, 86, 91, 13]}, "structure": {"cell": {"a": 5.621, "b": 5.655, "c": 6.658, "alpha": 114.23, "beta": 114.99, "gamma": 89.98}, "sites": [["Zn", "1a", 0, 0, 0], ["In", "1a", 0.5017, 0.485, 0.0029], ["Ga", "1a", 0.7406, 0.2396, 0.5015], ["Se", "1a", 0.105, 0.6188, 0.7211], ["Se", "1a", 0.9079, 0.8836, 0.2812], ["S", "1a", 0.3746, 0.3548, 0.2643], ["S", "1a", 0.6311, 0.1052, 0.7382]], "relaxed_in": "r²SCAN", "starting_structure": "a calculated one from the Open Quantum Materials Database"}, "ground_state": {"method": "r²SCAN", "program": "dft", "energy_above_hull_meV_per_atom": 18, "magnetic_order": "none"}, "notes_on_the_results": {"notes": ["The second strongest line, at 333 cm⁻¹, is 91% as strong as the strongest, so a small error could make them change places.", "The Born charges, as means over directions and each element's atoms, are 2.08 for Zn, 2.86 for In, 2.62 for Ga, −1.71 for Se and −2.07 for S.", "The lines are at their harmonic, transverse frequencies. Stability away from Γ wasn't calculated. Only some are described one by one, mostly the strongest. Intensities are areas, averaged over directions and for a mole of the formula as it's written. A relative one has the largest as 100. Only the main shares of the kinetic energy are given. A line with no motion named may still stretch bonds."]}, "run_times": {"this_property": ["r²SCAN DFPT Γ-point phonons, permittivity and Born charges with their ground state (7 atoms, 100 k-points, 144-point k-mesh for the field's response in a reduced basis): 6.2 min on 16 vCPUs (AMD EPYC)."]}}